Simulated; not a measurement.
{"formula": "TlHgAsS3", "space_group": "Cmce", "property": "band gap", "method": {"name": "HSE06, without phonons or spin–orbit coupling, but for the values that name the coupling", "program": "dft", "known_error": "In our tests on 150 semiconductors to which it gave 1 to 4 eV, HSE06 missed the measured gap by 0.3 eV on average, and was up to about 1 eV too narrow in ionic ones."}, "notes": ["HSE06's band edges were sought on its k-mesh, at points where the ground state's bands lie at or near their edges, and where its own levels pointed to a narrower gap. So a place that symmetry doesn't fix is usually taken from those bands, and is only rough.", "The change that spin–orbit coupling makes to the gap is from HSE06 made self-consistent with it.", "Coordinates of k are in the reciprocal axes of the conventional cell."], "caution": "The crystal's structure or ground state is in some doubt; see the notes after the results.", "structure": {"cell": {"a": 8.156, "b": 9.096, "c": 16.223}, "sites": [["Tl", "8f", 0, 0.1627, 0.0498], ["Hg", "8e", 0.25, 0.3313, 0.25], ["As", "8f", 0, 0.0768, 0.3917], ["S", "8f", 0, 0.1403, 0.2591], ["S", "16g", 0.2191, 0.0774, 0.606]], "relaxed_in": "r²SCAN+rVV10", "starting_structure": "a measured one from the Crystallography Open Database"}, "values": {"band_gap_eV": 2.07, "gap_type": "indirect", "valence_top_at": "near k = (0, 1, 0.17)", "conduction_bottom_at": "Γ", "least_direct_gap_eV": 2.47, "least_direct_gap_at": "near k = (0, 0.5, 0)", "band_gap_with_spin_orbit_eV": 2.03, "least_direct_gap_with_spin_orbit_eV": 2.4}, "ground_state": {"method": "r²SCAN+rVV10", "program": "dft", "energy_above_hull_meV_per_atom": 1, "band_gap_eV": 1.52, "band_gap_with_spin_orbit_eV": 1.49, "magnetic_order": "none"}, "notes_on_the_results": {"notes": ["The remaining notes are on the crystal's structure and ground state.", "Learned potentials relaxed some other structures of this formula and put them higher, and DFT didn't calculate them, so one may still be lower."]}, "run_times": {"this_property": ["HSE06 single point with band energies (24 atoms, 16 k-points, bands at 7 k-points): 38 s on 32 vCPUs (AMD EPYC).", "HSE06 single point with band energies (24 atoms, 9 k-points, bands at 2 k-points): 20 s on 16 vCPUs (AMD EPYC).", "HSE06+SOC single point with band energies (24 atoms, 9 k-points, bands at 2 k-points): 1.7 min on 32 vCPUs (AMD EPYC).", "Together these used 79 vCPU-minutes."]}}